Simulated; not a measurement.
{"formula": "Mo", "space_group": "Im-3m", "property": "dilute substitutional solute", "of": {"solute": "Al"}, "method": {"name": "r²SCAN supercell, relaxed in a fixed cell and corrected for its strain", "program": "dft", "known_error": "In pure non-magnetic metals, plain r²SCAN missed 22 measured heats of solution by 0.13 eV on average and up to 0.5, 32 changes of volume by 0.6 Å³ and up to 3.8, with transition metals' the worst, and 18 bindings with a vacancy by 0.07 eV and up to 0.2, and all three heats at saturation were 0.3 to 0.7 eV too high."}, "notes": ["One atom of Al took the place of one of Mo in a supercell of 54 atoms that repeats every 9.5 Å, and the atoms were relaxed in the fixed cell.", "No site between the atoms was calculated. Each relaxation kept its starting symmetry, so a lower form with less would have been missed. Zero-point motion and the entropy of vibrations are left out."], "values": {"replaces": "Mo", "heat_of_solution_from_its_element_eV": -0.69, "heat_of_solution_at_saturation_eV": 0.33, "change_of_volume_Å3_per_solute_atom": -1.5, "strongest_binding_with_a_neighbouring_vacancy_eV": 0.03}, "structure": {"cell": {"a": 3.151}, "sites": [["Mo", "2a", 0, 0, 0]], "relaxed_in": "r²SCAN", "starting_structure": "a measured one from the Crystallography Open Database"}, "ground_state": {"method": "r²SCAN", "program": "dft", "energy_above_hull_meV_per_atom": 0, "magnetic_order": "none"}, "notes_on_the_results": {"notes": ["Its heat of solution is −0.69 eV, counted from fcc Al (space group Fm-3m), so dissolving it gives off heat. At saturation the heat is 0.33 eV, with a chemical potential, counted from the element at 0 K, of −1.03 eV for Al, in equilibrium with solid Mo₃Al from the Materials Project. The higher that is, the less dissolves.", "Relaxing moves the nearest atoms: 14 Mo by under 0.01 Å on average. By the cell's stress and the host's bulk modulus, each atom of Al would shrink the crystal by 1.5 Å³, or 9% of a mean atom's volume. No moment was put on the solute.", "Its binding energy with a vacancy of Mo at 2.73 Å is 0.03 eV, so they attract. There the Al moves 0.12 Å towards the empty site. With other neighbours it is −0.34 eV for Mo at 3.15 Å. Each is counted from the solute and the vacancy in cells of their own, with every cell corrected for its strain."]}, "run_times": {"this_property": ["Choice of a supercell: 3 s on 16 vCPUs (Intel Xeon).", "r²SCAN single point, 3 runs (1 atom, 24×24×24 k-mesh): 4 to 5 s each on 4 vCPUs (AMD EPYC), summing to 14 s.", "r²SCAN single point, 8 runs: from 22 s (53 atoms, 3×3×3 k-mesh, spin-polarised) to 2.5 min (53 atoms, 256 k-points) on 16 vCPUs (AMD EPYC), summing to 8.8 min.", "r²SCAN relaxation in a fixed cell, 8 runs (3×3×3 k-mesh): from 13 s (53 atoms, 5 steps) to 56 s (53 atoms, 6 steps) on 16 vCPUs (AMD EPYC), summing to 4.0 min.", "Together these used 3.4 vCPU-hours.", "Its runs, timed or not, include those on the perfect crystal, but not any shared ones behind its elements' energies and its competing phases."]}}